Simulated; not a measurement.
{"material": "amorphous SiO₂/largely crystalline HfO₂ with an oxide layer of 50% Ga and 50% Sn", "family": "dipole layers between amorphous silica and largely crystalline hafnia", "design": {"dopant": "Sn", "codopant": "Ga", "share": 50}, "added_cations_1e14_per_cm2": {"Ga": 3.63, "Sn": 3.63}, "method": "Learned potentials made this structure. NEP89 quenched the two films, and PET-MAD relaxed them, and then, with every mass set to 25 u, melted the middle of the stack at 5000 K, held it at 3200 K for 4.5 ps, cooled it to 1400 K in 9 ps and then to 100 K, and relaxed it. r²SCAN at 500 eV (PAW, Γ point, dipole correction) then relaxed it for up to 12 steps, towards 0.12 eV/Å. Atoms tagged 0 stayed where the potentials put them, and those tagged 2 moved as one body. The undoped stacks' and crystalline oxides' values were calculated beforehand in the DFT code, with the same PAW files. A threshold shift is the vacuum step of a blank, which is the same stack with a layer of HfO₂, less this stack's.", "check_against_measurements": "This method missed its check: for six elements, differences between mean shifts were 0.32 V off, where 0.25 was allowed and predicting no change gives 0.44. That supports a large change's direction, and not its size. The other quantities are unchecked. No measured shift was compared for Ga. No measured shift was compared for Sn.", "limits": "There is no silicon channel, gate metal or fixed charge, and the layer was put at the interface by hand. The potentials have no explicit long-range electrostatics. PET-MAD's energies favour large dipoles more than r²SCAN's do, so it probably exaggerates differences between layers. The slab's free faces can set its gap. The melt's height is fixed by an assumed volume for each oxide, which the added thickness mostly repeats.", "note": "This is one small glass. Its step scatters from glass to glass by 0.6 to 1.2 V, depending on the layer, so only the mean of many is a prediction. A state's shares are as the DFT code divides it among the atoms, and another division would give other shares.", "zero_of_the_shifts": "The blank only adds HfO₂ to HfO₂, which should shift nothing, yet its vacuum step lies 0.26 ± 0.05 V from that of the stack with no layer, for an unknown cause. So the zero of these shifts is unsure by about that much, and those from the blank were mostly more negative than the measured ones.", "threshold_shift_of_all_cells_V": {"mean": 0.035, "standard_error": 0.071, "cells": 122, "mean_from_the_stack_with_no_layer": 0.296}, "r2SCAN": {"vacuum_step_hafnia_less_silica_eV": -1.351, "slab_gap_eV": 3.787, "highest_filled_state_shares": {"Si": 0.0, "O": 0.96, "Hf": 0.04, "Ga": 0.0, "Sn": 0.0}, "lowest_empty_state_shares": {"Si": 0.02, "O": 0.6, "Hf": 0.09, "Ga": 0.11, "Sn": 0.18}, "threshold_shift_V": -0.157, "largest_force_left_eV_per_angstrom": 0.484, "dopants": {"Ga": {"effective_coordination_number": 4.19, "oxygen_bond_angstrom": 1.89, "share_of_its_oxygens_on_Si": 0.12, "share_of_its_oxygens_on_Hf": 0.76}, "Sn": {"effective_coordination_number": 5.32, "oxygen_bond_angstrom": 2.058, "share_of_its_oxygens_on_Si": 0.2, "share_of_its_oxygens_on_Hf": 0.65}}, "Si_O_Si_bridges": 46, "oxygens_on_one_Si": 4, "O_O_bonds": 0}, "structure_from_the_learned_potentials": {"cell_angstrom": [10.5, 10.5, 29.0], "elements": "Si O O O O O O Si O Si O O Si O Si Si O O O O O O O Si O Si Si Si O Si O O Si O Si O O O Si Si O O O O O O Si Si O O O O O O Si Si O O O O O Si Si O O O O Si O Si O Si O Hf Hf O Hf Hf Hf O O Hf Hf O O Hf Hf O Hf O O O O O O O Hf O Hf Hf O O O Hf O O O O O O Hf O O Hf O O O Hf O O O Hf O O O Hf O Hf O O O O O O O Hf Hf O Hf Hf O O O O O Ga Sn Ga O O Ga Sn O Ga O O O O Sn O O Sn O O O O", "tags": "0001010101010001011001101010100111000001011010011110001100101100101111101222212122212212112121222111122122112211111112222221122111212121122121111111111111111111111111", "positions_angstrom": [[4.192, 7.309, 6.315], [10.113, 2.678, 6.991], [5.676, 0.878, 5.193], [4.122, 4.984, 12.442], [7.445, 2.252, 6.699], [4.337, 7.732, 12.421], [2.158, 2.069, 6.47], [5.323, 9.043, 11.738], [2.629, 6.923, 6.088], [1.203, 2.001, 12.605], [1.363, 6.406, 8.416], [2.534, 6.606, 10.866], [7.486, 5.762, 8.65], [6.693, 7.176, 8.537], [5.198, 10.013, 6.012], [7.953, 0.421, 9.789], [8.448, 8.192, 6.449], [7.667, 5.109, 10.082], [6.671, 8.829, 12.561], [10.499, 6.681, 6.048], [5.989, 3.708, 5.326], [3.994, 2.423, 10.393], [0.143, 7.5, 10.462], [3.377, 1.341, 7.266], [10.09, 8.922, 12.572], [1.363, 6.176, 6.788], [9.362, 10.378, 12.657], [5.959, 2.256, 6.076], [4.738, 0.079, 11.799], [1.162, 3.162, 7.152], [6.44, 9.789, 7.034], [9.103, 4.338, 12.151], [1.174, 6.338, 10.007], [8.598, 0.148, 11.246], [8.837, 1.728, 7.296], [5.156, 6.067, 5.956], [8.263, 9.516, 8.852], [6.666, 4.734, 7.696], [5.213, 7.354, 9.153], [0.172, 4.753, 12.154], [4.788, 8.552, 5.409], [5.648, 2.623, 12.242], [4.899, 6.139, 10.182], [4.737, 2.256, 7.176], [6.428, 1.017, 10.115], [1.644, 3.34, 8.707], [6.424, 5.077, 6.102], [5.197, 1.528, 11.108], [0.487, 0.104, 15.794], [5.513, 3.932, 14.54], [8.478, 6.892, 11.835], [8.926, 6.031, 7.966], [8.643, 1.626, 8.904], [3.774, 10.405, 6.682], [5.463, 4.091, 12.958], [7.961, 5.362, 11.645], [4.245, 7.67, 7.913], [7.83, 5.786, 5.601], [5.272, 8.646, 10.162], [1.404, 4.589, 6.465], [0.319, 6.264, 12.78], [10.008, 7.445, 11.966], [8.938, 6.659, 6.456], [8.978, 0.225, 6.684], [10.362, 1.124, 12.855], [2.813, 1.052, 8.763], [0.628, 4.916, 10.588], [2.469, 2.275, 9.755], [0.968, 3.593, 12.915], [3.961, 6.295, 11.514], [6.632, 5.096, 12.46], [8.029, 9.513, 7.242], [4.233, 1.689, 19.947], [9.516, 1.561, 23.38], [4.268, 9.394, 22.279], [0.77, 7.955, 23.803], [6.017, 1.559, 23.38], [2.268, 5.42, 16.313], [9.516, 6.81, 23.379], [6.43, 6.673, 17.681], [2.518, 8.278, 21.986], [7.766, 9.397, 22.282], [2.518, 6.807, 23.376], [0.699, 1.636, 19.724], [0.764, 5.515, 23.746], [0.767, 4.144, 22.277], [9.475, 5.548, 19.678], [7.762, 5.517, 23.752], [2.504, 0.477, 19.662], [0.781, 9.649, 20.12], [7.768, 2.709, 23.806], [0.736, 4.473, 20.202], [6.018, 3.03, 21.991], [9.558, 3.995, 18.256], [7.768, 7.958, 23.807], [4.266, 7.956, 23.805], [7.766, 4.147, 22.28], [5.709, 9.471, 18.071], [7.754, 8.249, 18.31], [5.954, 0.526, 19.675], [7.749, 6.943, 19.86], [2.517, 3.027, 21.985], [4.265, 2.706, 23.805], [5.82, 0.244, 16.327], [7.762, 0.268, 23.755], [9.505, 0.308, 21.795], [6.167, 4.037, 18.246], [4.288, 9.688, 20.197], [0.77, 2.706, 23.804], [2.513, 0.303, 21.794], [2.395, 5.688, 19.68], [0.681, 6.958, 19.968], [4.243, 4.412, 20.04], [4.212, 3.131, 18.401], [2.568, 9.326, 18.305], [7.733, 9.426, 16.385], [2.065, 6.745, 17.847], [0.768, 9.394, 22.278], [9.516, 8.282, 21.991], [6.012, 0.307, 21.795], [0.764, 0.265, 23.748], [4.267, 4.145, 22.278], [2.514, 5.553, 21.793], [7.64, 9.637, 19.996], [9.597, 1.502, 17.665], [6.017, 6.807, 23.379], [6.011, 5.556, 21.793], [6.137, 5.647, 19.575], [4.011, 0.8, 15.846], [2.586, 1.673, 17.978], [4.268, 0.264, 23.75], [4.211, 4.594, 16.77], [6.018, 8.28, 21.991], [7.899, 4.588, 16.3], [9.505, 5.557, 21.794], [7.84, 2.837, 17.725], [9.477, 0.461, 19.597], [9.517, 3.031, 21.991], [2.517, 1.558, 23.378], [0.752, 8.257, 18.514], [4.267, 5.514, 23.749], [9.423, 6.886, 17.884], [7.787, 4.455, 20.183], [1.408, 3.067, 16.109], [4.283, 6.855, 19.495], [9.131, 0.321, 15.981], [7.362, 8.456, 14.467], [4.477, 7.658, 14.459], [0.407, 5.496, 15.897], [3.109, 6.777, 15.139], [9.211, 5.97, 16.135], [5.994, 5.211, 16.075], [9.547, 9.394, 18.284], [4.186, 8.496, 18.757], [1.525, 1.91, 11.004], [2.308, 4.22, 18.261], [8.799, 7.219, 14.878], [7.544, 1.501, 16.152], [0.746, 2.845, 18.055], [5.438, 9.209, 14.947], [5.675, 1.616, 17.886], [2.111, 1.26, 15.585], [6.053, 6.744, 14.76], [7.745, 1.645, 19.475], [8.494, 10.264, 14.06], [2.336, 1.484, 13.61]]}, "structure_after_r2SCAN": {"cell_angstrom": [10.5, 10.5, 29.0], "elements": "Si O O O O O O Si O Si O O Si O Si Si O O O O O O O Si O Si Si Si O Si O O Si O Si O O O Si Si O O O O O O Si Si O O O O O O Si Si O O O O O Si Si O O O O Si O Si O Si O Hf Hf O Hf Hf Hf O O Hf Hf O O Hf Hf O Hf O O O O O O O Hf O Hf Hf O O O Hf O O O O O O Hf O O Hf O O O Hf O O O Hf O O O Hf O Hf O O O O O O O Hf Hf O Hf Hf O O O O O Ga Sn Ga O O Ga Sn O Ga O O O O Sn O O Sn O O O O", "tags": "0001010101010001011001101010100111000001011010011110001100101100101111101222212122212212112121222111122122112211111112222221122111212121122121111111111111111111111111", "positions_angstrom": [[4.192, 7.309, 6.315], [10.113, 2.678, 6.991], [5.676, 0.878, 5.193], [4.006, 5.105, 12.409], [7.445, 2.252, 6.699], [4.134, 7.927, 12.182], [2.158, 2.069, 6.47], [5.173, 9.181, 11.524], [2.629, 6.923, 6.088], [1.115, 2.046, 12.577], [1.363, 6.406, 8.416], [2.416, 6.561, 10.817], [7.486, 5.762, 8.65], [6.693, 7.176, 8.537], [5.198, 10.013, 6.012], [7.91, 0.435, 9.749], [8.448, 8.192, 6.449], [7.594, 5.095, 10.089], [6.566, 8.913, 12.246], [10.499, 6.681, 6.048], [5.989, 3.708, 5.326], [3.984, 2.562, 10.291], [0.085, 7.588, 10.442], [3.377, 1.341, 7.266], [10.002, 8.985, 12.563], [1.363, 6.176, 6.788], [9.271, 10.445, 12.599], [5.959, 2.256, 6.076], [4.586, 0.204, 11.627], [1.162, 3.162, 7.152], [6.44, 9.789, 7.034], [8.989, 4.387, 12.213], [1.049, 6.373, 9.977], [8.545, 0.174, 11.189], [8.837, 1.728, 7.296], [5.156, 6.067, 5.956], [8.263, 9.516, 8.852], [6.666, 4.734, 7.696], [5.213, 7.354, 9.153], [0.05, 4.798, 12.113], [4.788, 8.552, 5.409], [5.543, 2.708, 12.212], [4.866, 6.189, 10.2], [4.737, 2.256, 7.176], [6.402, 1.091, 10.077], [1.644, 3.34, 8.707], [6.424, 5.077, 6.102], [5.151, 1.644, 11.018], [-0.074, -0.142, 16.046], [5.193, 4.039, 14.504], [8.398, 6.931, 11.737], [8.926, 6.031, 7.966], [8.643, 1.626, 8.904], [3.774, 10.405, 6.682], [5.312, 4.178, 12.919], [7.86, 5.4, 11.652], [4.245, 7.67, 7.913], [7.83, 5.786, 5.601], [5.196, 8.754, 9.979], [1.404, 4.589, 6.465], [0.22, 6.314, 12.744], [9.908, 7.511, 11.932], [8.938, 6.659, 6.456], [8.978, 0.225, 6.684], [10.238, 1.21, 12.793], [2.813, 1.052, 8.763], [0.407, 4.983, 10.525], [2.456, 2.289, 9.736], [0.933, 3.657, 12.798], [3.85, 6.386, 11.451], [6.532, 5.164, 12.495], [8.029, 9.513, 7.242], [3.564, 2.277, 19.505], [8.784, 2.16, 22.938], [3.536, 9.993, 21.837], [0.037, 8.554, 23.362], [5.285, 2.158, 22.939], [1.722, 6.124, 15.861], [8.784, 7.409, 22.937], [5.74, 7.095, 17.334], [1.786, 8.877, 21.545], [7.034, 9.996, 21.84], [1.785, 7.406, 22.934], [0.038, 2.214, 19.122], [0.032, 6.114, 23.304], [0.035, 4.743, 21.836], [8.766, 6.034, 19.235], [7.03, 6.116, 23.311], [1.808, 1.064, 19.235], [0.06, 10.257, 19.662], [7.036, 3.308, 23.364], [0.035, 5.047, 19.77], [5.285, 3.629, 21.549], [8.816, 4.376, 17.909], [7.036, 8.557, 23.365], [3.534, 8.554, 23.363], [7.034, 4.746, 21.838], [5.126, 9.863, 17.751], [7.02, 8.701, 18.022], [5.273, 1.08, 19.252], [7.031, 7.438, 19.525], [1.785, 3.626, 21.544], [3.533, 3.305, 23.363], [5.238, 0.453, 15.948], [7.03, 0.867, 23.313], [8.773, 0.907, 21.353], [5.426, 4.502, 17.744], [3.589, 10.278, 19.767], [0.037, 3.305, 23.362], [1.78, 0.902, 21.352], [1.641, 6.232, 19.214], [-0.002, 7.529, 19.417], [3.511, 4.952, 19.57], [3.494, 3.632, 17.945], [1.891, 9.885, 17.962], [7.088, 9.607, 16.041], [1.439, 7.373, 17.375], [0.036, 9.993, 21.836], [8.784, 8.881, 21.549], [5.28, 0.906, 21.353], [0.032, 0.864, 23.306], [3.535, 4.744, 21.836], [1.782, 6.152, 21.351], [6.914, 10.206, 19.651], [8.833, 1.869, 17.216], [5.285, 7.406, 22.938], [5.279, 6.155, 21.351], [5.406, 6.113, 19.17], [3.298, 0.346, 15.806], [2.056, 2.143, 17.462], [3.535, 0.863, 23.308], [3.48, 5.185, 16.272], [5.286, 8.879, 21.549], [7.322, 4.93, 15.948], [8.773, 6.156, 21.352], [7.096, 3.15, 17.167], [8.778, 1.015, 19.192], [8.785, 3.63, 21.549], [1.785, 2.157, 22.936], [0.057, 8.911, 17.976], [3.535, 6.112, 23.307], [8.714, 7.302, 17.471], [7.038, 4.976, 19.749], [0.349, 2.746, 15.558], [3.555, 7.393, 19.088], [8.565, 0.487, 15.813], [6.981, 8.651, 14.182], [3.996, 8.148, 14.137], [-0.129, 5.511, 15.732], [2.445, 7.501, 14.654], [8.706, 6.207, 15.864], [5.422, 5.594, 15.826], [8.734, 9.868, 17.982], [3.486, 9.037, 18.384], [1.555, 1.892, 11.01], [1.569, 4.707, 17.732], [8.399, 7.385, 14.526], [6.921, 1.684, 15.708], [-0.01, 3.375, 17.404], [5.088, 9.617, 14.359], [5.002, 2.066, 17.357], [1.505, 1.111, 15.573], [5.488, 7.101, 14.508], [7.028, 2.183, 19.036], [8.295, 10.391, 13.92], [2.116, 1.45, 13.667]]}, "run_times": ["melt and quench of 2 cells with the learned potential PET-MAD, 64 runs (166 atoms): 2,485 to 5,979 s each on 4 vCPUs (AMD EPYC, Intel Xeon).", "r²SCAN relaxation, 128 runs (166 atoms): 150 to 1,558 s each on 16 vCPUs (AMD EPYC, Intel Xeon).", "HSE06 single point, 4 runs (166 atoms): 434 to 637 s each on 16 vCPUs (AMD EPYC)."]}